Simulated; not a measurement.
{"formula": "BaCoCm2O5", "space_group": "Immm", "property": "electric field gradients and quadrupole couplings", "method": {"name": "r²SCAN+U (U = 2.3 eV on Co)", "program": "dft", "known_error": "In our tests on 74 crystals, none a known magnet or with a U, 83 quadrupole couplings lay typically 10% from the measured ones, but small ones can be far off, and in four salts with nearly degenerate d orbitals Fe's Mössbauer splittings were mostly 1.6 to 3 times too large."}, "notes": ["The gradients are for atoms at rest. Vzz is the tensor's principal value of largest size. A coupling is the size of eQVzz/h, for the isotope's tabulated quadrupole moment Q (Stone, IAEA, INDC(NDS)-0833, 2021). A site's number counts its element's sites in the structure's order.", "Spin–orbit coupling is left out, which can move the gradients at and beside Cm. In our tests it moved some heavy elements' by next to nothing, and Bi's in Bi₂Se₃ by over half.", "The gradients are those of the magnetic state, whose order, uneven filling of the orbitals or slight distortion can give a site a gradient or an asymmetry that the structure's symmetry forbids. Where it makes a site's atoms differ, the largest is given. An NQR line leaves out the hyperfine field of that order, which would split it.", "The remaining notes are on the crystal's structure and ground state.", "Nearly all the compounds of Cm from which the hull is built are copies of like elements' compounds, so a missing competing phase is likelier than usual.", "In our tests on oxides, the gap in r²SCAN with a U missed measured ones by 0.5 eV on average, and was about as often too wide as too narrow.", "r²SCAN+U can choose the wrong magnetic order, or give one to a crystal that really has none."], "caution": "Some of these results are doubtful; see the notes after them.", "values": {"sites": {"Ba": {"Vzz_1e21_V_per_m2": -8.64, "asymmetry": 0.65, "isotope": "137Ba", "quadrupole_coupling_size_MHz": 49.3, "highest_NQR_line_MHz": 26.4}, "Co": {"Vzz_1e21_V_per_m2": 11.9, "asymmetry": 0.36, "Vzz_axis": "along b", "isotope": "59Co", "quadrupole_coupling_size_MHz": 121, "highest_NQR_line_MHz": 25.6}, "Cm": {"Vzz_1e21_V_per_m2": null}, "O1": {"Vzz_1e21_V_per_m2": 3.76, "asymmetry": 0.96, "isotope": "17O", "quadrupole_coupling_size_MHz": 2.33, "highest_NQR_line_MHz": 0.619}, "O2": {"Vzz_1e21_V_per_m2": -1.12, "asymmetry": 0.41, "isotope": "17O", "quadrupole_coupling_size_MHz": 0.696, "highest_NQR_line_MHz": 0.203}}}, "structure": {"cell": {"a": 3.808, "b": 5.908, "c": 11.769}, "sites": [["Ba", "2a", 0, 0, 0], ["Co", "2c", 0.5, 0.5, 0], ["Cm", "4j", 0.5, 0, 0.2958], ["O", "2d", 0.5, 0, 0.5], ["O", "8l", 0, 0.2421, 0.3536]], "relaxed_in": "r²SCAN+U (U = 2.3 eV on Co)", "starting_structure": "a guess, made by putting other elements into another crystal's structure, with its cell estimated from like compounds, by learned potentials and a fit to DFT's volumes"}, "ground_state": {"method": "r²SCAN+U", "program": "dft", "energy_above_hull_meV_per_atom": 0, "magnetic_order": "antiferromagnetic"}, "notes_on_the_results": {"notes": ["In 10²¹ V/m², Vzz comes out as −26.0 (asymmetry 0.62) at Cm. That isn't given as a value, since the f shell may be partly filled, and this calculation can't be relied on for which of its orbitals are filled.", "By Löwdin's projections, Co's d orbitals hold 7.26 electrons, and dxy + dx²−y² − (dxz + dyz)/2 − dz² is +0.17, with z along the axis of Vzz. These counts move charge from anions to cations, so they compare only between sites with like neighbours, and to about 0.03 electron. A positive imbalance makes Vzz more positive, but uneven p orbitals, which aren't counted, often outweigh it.", "Where the asymmetry is near 1, Vzz's sign and axis say little.", "The remaining notes are on the crystal's structure and ground state.", "The electrons with a U may settle in several states, and this is the lowest that a search found in this cell."]}, "run_times": {"this_property": ["r²SCAN+U single point with electric field gradients (18 atoms, 162 k-points, spin-polarised): 25 s on 16 vCPUs (Intel Xeon).", "r²SCAN+U single point (18 atoms, 162 k-points, spin-polarised): 48 s on 16 vCPUs (Intel Xeon).", "Together these used 19 vCPU-minutes."]}}